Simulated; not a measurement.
{"formula": "Ba2H2Se", "space_group": "P-3m1", "property": "refractive index and optical absorption", "method": {"name": "r²SCAN+rVV10 by independent particles, moved to HSE06's gap, without excitons, local fields, phonons or spin–orbit coupling", "program": "dft", "known_error": "In our tests on 54 crystals with direct gaps over 1.2 eV, it missed the refractive index measured below the gap by 3% on average, while Abbe numbers were about a quarter too high, and absorption near the edge was often only half the measured."}, "notes": ["The onsets share the error of HSE06's gap. In our tests on 150 semiconductors to which it gave 1 to 4 eV, HSE06 missed the measured gap by 0.3 eV on average, and was up to about 1 eV too narrow in ionic ones.", "The remaining notes are on the crystal's structure and ground state.", "The gap in r²SCAN+rVV10 is typically 20 to 30% too narrow, by our tests."], "structure": {"cell": {"a": 4.565, "c": 7.487}, "sites": [["Ba", "2d", "1/3", "2/3", 0.2585], ["H", "2d", "1/3", "2/3", 0.6194], ["Se", "1a", 0, 0, 0]], "relaxed_in": "r²SCAN+rVV10", "starting_structure": "a calculated one from the Alexandria database"}, "values": {"refractive_index_at_long_wavelengths": 2.0, "electronic_permittivity": 4.02, "refractive_index_at_589_nm": 2.09, "refractive_index_at_589_nm_by_polarisation": {"across c": 2.08, "along c": 2.12}, "birefringence_at_long_wavelengths": 0.027, "birefringence_at_589_nm": 0.035, "abbe_number": 14, "onset_of_direct_absorption_at_1_per_μm_eV": 3.3, "onset_above_band_gap_eV": 0.4, "onset_of_direct_absorption_at_10_per_μm_eV": 3.66, "direct_absorption_at_589_nm_per_μm": 0, "efficiency_of_an_ideal_solar_cell_0.5_μm_thick_by_direct_absorption_percent": 1.9}, "ground_state": {"method": "r²SCAN+rVV10", "program": "dft", "energy_above_hull_meV_per_atom": 40, "magnetic_order": "none"}, "notes_on_the_results": {"notes": ["Every transition is moved up by 0.72 eV, which makes the least direct gap 3.29 eV, as in HSE06. The band gap in HSE06 is 2.90 eV, and without phonons nothing is absorbed between the two.", "The transition across r²SCAN+rVV10's least direct gap, at M, is allowed: its Kane energy 2|p|²/m is 1.08 eV, as a mean over polarisations (0.70 across c and 1.8 along c).", "The polarisations' onsets lie close together: their spread, from where one reaches 1 per μm to where all do, is 0.02 eV.", "Up to 10 eV, the mean ε₂, smoothed by 0.1 eV, has peaks of 6.2 at 6.9 eV and 4.7 at 8.3 eV.", "Sunlight (AM1.5G) offers 2.4 mA/cm² above the band gap of 2.90 eV, of which a film 500 nm thick on a mirror, with no reflection at its front, absorbs 0.8 by direct transitions. With only the radiative loss of a perfect absorber with that gap, a film's efficiency would be 1.9%. With so indirect a gap a real film also absorbs with a phonon's help, as silicon does, and could be far more efficient."]}, "run_times": {"this_property": ["HSE06 single point with band energies (5 atoms, 75 k-points, bands at 6 k-points): 6 s on 16 vCPUs (AMD EPYC).", "r²SCAN+rVV10 single point with independent-particle optics (5 atoms, 144 k-points, 54 bands, k·p interpolation between the k-points): 14 s on 4 vCPUs (AMD EPYC).", "r²SCAN+rVV10 single point with independent-particle optics (5 atoms, 144 k-points, 1 k-point for the optics, 22 empty bands): 8 s on 4 vCPUs (AMD EPYC).", "Together these used 3.1 vCPU-minutes."]}}